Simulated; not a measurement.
{"material": "amorphous Zr₇₂Ta₂₁Lu₇ oxide", "nominal_atomic_percent": {"Lu": 2.28, "O": 67.43, "Ta": 6.84, "Zr": 23.45}, "how_its_cells_were_made": "The learned potential PET-MAD-S 1.6 cooled 6 melts of about 100 atoms (starting temperature 3600 to 4200 K) at 86 to 250 K/ps, with its pressure corrected to DFT's, to 45% of their starting temperature, and then to 300 K in a few ps. VASP, in r²SCAN+rVV10 without spin, then relaxed each glass's atoms and volume at 0 K. Springs kept the hot anions from pairing. So fast a quench leaves more disorder than a real glass has, and the composition may really crystallise or unmix.", "cells": 6, "density": {"method": "The volume that VASP's r²SCAN+rVV10 gave after the learned potential's quench.", "known_error": "It was 4% from the measured density (root mean square) in 45 oxide glasses and dense films.", "g_per_cm3": 6.33}, "thermal_conductivity": {"method": "Calculated by the harmonic theory of Allen and Feldman, in r²SCAN+rVV10 without spin, by our plane-wave PAW DFT code. That relaxed each cell's atoms again at its volume, to 0.003 eV/Å, and found its force constants by perturbation theory, at 500 eV and Γ. They were interpolated to 4×4×4 wavevectors, with the long-ranged forces of the Born charges. A mode's diffusivity sums its couplings to the others by the heat flux, and we gave that sum's delta function a Gaussian's standard deviation of 1.1 to 1.2 meV, which is four spacings of the lower half of the modes. The modes have Bose–Einstein statistics, and the structure is frozen at every temperature. Anharmonicity, the long free paths of sound waves, any electrons' heat and a film's interfaces are left out.", "known_error": "It usually reads low, and it failed its check on films. For about 55 bulk oxide glasses at room temperature, it gave a median 0.8 of the measured value, and 0.65 to 1.1 for eight in ten. About a quarter of those were measured as diffusivities, which we multiplied by our own heat capacities. For 19 oxide and nitride films the median was 0.8 too, but that range was 0.5 to 1.6, and it predicted the changes between one laboratory's films no better than assuming none. In–Zn and In–Ga–Zn oxides read 0.45 to 0.75, and no oxide of Hf or Zr could be checked. Other temperatures are nearly unchecked, and the cold values can be much lower still, as Si₃N₄'s was at 100 K.", "numerical_tests": "In tests on three to fourteen oxide cells each, other k-points, a higher cutoff or HSE06 moved the value at 300 K by under 2%. Twice the atoms moved Al₂O₃'s by 2%, and SiO₂'s by −1 ± 8%. VASP's force constants, with our own sum, agreed within 3% in two cells.", "cautions": ["Some of these results are doubtful; see the notes after them."], "at_300_k_w_per_m_k": 0.916, "its_standard_error_over_the_cells": 0.004, "by_cell_at_300_k_w_per_m_k": {"1": 0.928, "2": 0.926, "3": 0.903, "4": 0.912, "5": 0.912, "6": 0.912}, "thermal_diffusivity_at_300_k_mm2_per_s": 0.372, "by_temperature_w_per_m_k": {"100 K": 0.44, "150 K": 0.622, "200 K": 0.755, "250 K": 0.849, "300 K": 0.916, "400 K": 0.999, "500 K": 1.05, "600 K": 1.07}, "notes_on_the_results": {"cautions": ["In cells 5 and 6, some interpolated modes away from Γ are imaginary, and are left out."]}}, "minimum_thermal_conductivity": {"method": "Cahill and Pohl's formula, for comparison, with the speeds of sound from Voigt's averages of VASP's r²SCAN+rVV10 elastic constants. For those a learned potential proposed how the ions follow a strain.", "known_error": "For about 75 oxides and nitrides, the value at 300 K was a median 1.0 times the measured one, and 0.7 to 1.6 for eight in ten. Such cells' Young's moduli average about a fifth under the measured ones, so the speeds are probably a tenth low.", "longitudinal_and_transverse_speeds_km_per_s": [5.22, 2.76], "at_300_k_w_per_m_k": 0.97, "at_high_temperature_w_per_m_k": 1.1}, "thermodynamics": {"method": "Our harmonic sums over the same r²SCAN+rVV10 modes of our DFT code, at constant volume.", "known_error": "They weren't checked against measurements. They leave out anharmonicity, expansion, the glass transition and the configurational entropy.", "heat_capacity_j_per_g_k": {"100 K": 0.155, "150 K": 0.239, "200 K": 0.305, "250 K": 0.353, "300 K": 0.389, "400 K": 0.434, "500 K": 0.459, "600 K": 0.475}, "vibrational_entropy_at_300_k_j_per_k_and_mole_of_atoms": 19.3, "zero_point_energy_mev_per_atom": 68.7}, "vibrations": {"method": "Our sums over the same harmonic r²SCAN+rVV10 modes and Allen–Feldman diffusivities of our DFT code, with the cells pooled. A participation ratio is 1 where all atoms share a mode's energy equally.", "known_error": "They weren't checked against measurements. In four cells of various glasses, VASP's wavenumbers agreed within about 5 cm⁻¹ (root mean square). So small a cell describes the lowest band poorly, and overstates a localised mode's participation ratio.", "columns": ["per cent of the modes", "their mean diffusivity in mm²/s", "per cent of the conductivity at 300 K", "their mean participation ratio at Γ", "per cent of the infrared intensity at Γ, by the Born charges of every cell"], "by_wavenumber_per_cm": {"0 to 50": [1.4, 1.029, 5.0, 0.21, 0.1], "50 to 100": [6.4, 0.54, 12.2, 0.23, 0.6], "100 to 150": [8.9, 0.447, 13.7, 0.3, 1.6], "150 to 200": [9.0, 0.415, 12.5, 0.37, 3.4], "200 to 250": [9.2, 0.384, 11.4, 0.41, 7.0], "250 to 300": [8.7, 0.338, 9.0, 0.42, 9.1], "300 to 350": [8.0, 0.312, 7.3, 0.42, 13.8], "350 to 400": [7.3, 0.299, 6.0, 0.39, 13.9], "400 to 450": [7.1, 0.31, 5.6, 0.37, 11.0], "450 to 500": [6.8, 0.286, 4.6, 0.34, 12.0], "500 to 550": [6.1, 0.28, 3.7, 0.3, 7.8], "550 to 600": [5.4, 0.273, 2.9, 0.29, 6.8], "600 to 650": [4.0, 0.286, 2.0, 0.27, 4.2], "650 to 700": [3.2, 0.289, 1.5, 0.29, 2.4], "700 to 750": [2.9, 0.328, 1.3, 0.25, 2.3], "750 to 800": [2.6, 0.284, 0.9, 0.19, 1.7], "800 to 850": [1.7, 0.156, 0.3, 0.11, 1.0], "850 to 900": [1.1, 0.075, 0.1, 0.05, 0.9], "900 to 950": [0.4, 0.056, 0.0, 0.03, 0.4]}}, "dielectric_response": {"method": "Perturbation theory in r²SCAN+rVV10 by our DFT code, on a shifted 2×2×2 mesh, with the ions' part from the harmonic modes at Γ. One soft mode can dominate that part in a cell, so these are medians over every cell.", "known_error": "These weren't themselves checked against measurements. In 356 oxide cells both constants were a median 2% above those of a method in VASP, whose static constant erred by about 25% against measured oxides. That one was 1.6 to 1.8 times too high for five of nine films with much La or Zr, and only 0.4 to 0.6 of the four highest measured constants, those of Nb₂O₅, SrTa₂O₆, LaLuO₃ and a bismuth borate.", "electronic_dielectric_constant": 4.57, "static_dielectric_constant": 22.4, "mean_born_charges_e": {"Lu": 3.97, "O": -2.53, "Ta": 5.74, "Zr": 5.19}}, "notes_on_the_results": {"remarks": ["2 of the 6 melts showed Bragg peaks at first, and ended amorphous only when cooled again, faster."]}, "run_times": ["r²SCAN+rVV10 relaxation, perturbation theory with a field and Allen–Feldman sums in our DFT code, 6 runs (98 to 101 atoms): 521 to 594 s each on 16 vCPUs (AMD EPYC)."]}